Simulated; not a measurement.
{"formula": "Ti3SnH2", "space_group": "Ama2", "property": "Bader charges", "method": {"name": "r²SCAN, with Bader's analysis of the density", "program": "our DFT code", "known_error": "In our tests on over 100 crystals, our DFT code's and VASP's mean charges of an element differed by 0.01 e in the median, and by about 0.3 e at most, in perchlorates, where our DFT code's match a calculation with all the electrons."}, "notes": ["Sites are numbered by element in the order of the structure's list, and are given only where an element's atoms differ by 0.05 e or more.", "A Bader charge is not an oxidation state: in a salt it's usually smaller, and in an alloy it also counts how the atoms share the space.", "Our own script averages the atoms' charges, and gives any maximum of the density on a bond between two like atoms of a non-metal or metalloid to those atoms.", "Electrons between the atoms, as in an electride, count as an atom's unless the density has a maximum there.", "The values leave out spin–orbit coupling."], "caution": "The crystal's structure or ground state is in some doubt; see the notes after the results.", "values": {"mean_charges_e": {"Ti": 1.01, "Sn": -1.46, "H": -0.78}, "charges_of_unlike_sites_e": {"Ti1": 0.92, "Ti2": 1.03, "Ti3": 1.06}, "mean_basin_volumes_Å3": {"Ti": 12.2, "Sn": 27.9, "H": 5.8}}, "structure": {"cell": {"a": 5.345, "b": 7.586, "c": 7.503}, "sites": [["Ti", "4a", 0, 0, 0], ["Ti", "4b", 0.25, 0.1219, 0.3619], ["Ti", "4b", 0.25, 0.3739, 0.1192], ["Sn", "4b", 0.25, 0.2509, 0.7443], ["H", "4a", 0, 0, 0.4917], ["H", "4b", 0.25, 0.3728, 0.3728]], "relaxed_in": "r²SCAN", "starting_structure": "a calculated one, made by putting other elements into a structure from the Materials Project or the Crystallography Open Database and relaxing it with the learned potential PET-OMat"}, "ground_state": {"method": "r²SCAN", "program": "our DFT code", "energy_above_hull_meV_per_atom": 12, "magnetic_order": "ferromagnetic"}, "notes_on_the_results": {"notes": ["The remaining notes are on the crystal's structure and ground state.", "DFT often gives a metal weak moments that the real one lacks, so this one's may not be real."]}, "run_times": {"this_property": ["Our DFT code, r²SCAN single point with Bader charges (12 atoms, 600 k-points, spin-polarised): 57 s on 16 vCPUs (Intel Xeon)."]}}